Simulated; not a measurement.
{"series": "the reactions of one bond (at Si171–N189, one of the stack's own Si–N bonds) in a stack of nitrided SiO₂ on the polar faces of 4H-SiC, by the reagent", "what_changes": "the reagent", "about": "These values are gathered from the members' own records, and the series may have further members that aren't given here. A pair of members is compared in the methods that have both. The methods disagree on it if two put it in opposite orders, each by more than any stated margin, and it's otherwise too close to tell if one is within that margin. Signs are counted likewise. A percentage is null where the mean size is within the margin. Agreement between methods doesn't show that they're right.", "quantities": [{"quantity": "the barrier from the start, in eV", "methods_and_checks": ["Plane-wave PAW DFT, with waves that fade out about a cutoff of 510 eV and end at 561, the one k-point (¼, ¼, ¼) and 0.01 eV of Gaussian smearing. A learned potential proposed each route, and r²SCAN and HSE06 each relaxed its ends and its elastic band, unless a member's note says otherwise. The other hybrids are single points on HSE06's path, and the other functionals on r²SCAN's. Each member has its own lowest route, so the partner atoms can differ, as well as what the series changes. A route has a start and an end. Each is this route's own local minimum, with the reactants or the products side by side, and their lowest form can lie well under it. Against 10 measured activation energies of H₂'s reaction with dangling bonds and of the H's loss, with zero-point terms, HSE06 was 0.35 eV off on average (16% of their size). That missed our marks, but beat predicting no change between like cases. The others' mean misses were: HISS 0.36 eV (17%), r²SCAN 0.39 eV (18%). At the Si and Ge of a channel, its barriers counted from H₂ in the gas were on average 0.33 eV too low (21%), and its energies to free an H atom 0.48 eV too high (18%). Some of the measured barriers count from H₂ dissolved in the oxide, which could move that first error by 0.1 eV (6%) either way. Those are all in Si, SiGe, SiC or SiO₂, and no other material's, passivant's or step's energy was checked."], "members": [{"member": "HF", "note": "The step is Si–N + HF → Si–F + H–N. In HSE06 and r²SCAN the program warned that an end may lie above its minimum, which would make the barrier from it too low. In HSE06 the path passes a well of at least 0.81 eV, so it is more than one step, and only one of its tops was climbed. In HSE06 the path dips at least 0.81 eV under its start on that side of the top, so the barrier from that dip is higher. In r²SCAN the path passes a well of at least 0.93 eV, so it is more than one step, and only one of its tops was climbed. In r²SCAN the path dips at least 0.93 eV under its start on that side of the top, so the barrier from that dip is higher.", "HSE06": 1.3, "HISS": 1.4, "r²SCAN": 1.22, "r²SCAN+rVV10": 1.21, "RPBE": 1.07}, {"member": "H₂", "note": "The step is Si–N + H₂ → Si–H + H–N. In HSE06 the path passes a well of at least 0.44 eV, so it is more than one step, and only one of its tops was climbed. In r²SCAN the path passes a well of at least 0.34 eV, so it is more than one step, and only one of its tops was climbed.", "HSE06": 1.88, "HISS": 2.08, "r²SCAN": 1.89, "r²SCAN+rVV10": 1.89, "RPBE": 1.65}, {"member": "NH₃", "note": "The step is Si–N + NH₃ → Si–NH₂ + H–N. In HSE06 the path passes a well of at least 0.61 eV, so it is more than one step, and only one of its tops was climbed. In r²SCAN the path passes a well of at least 0.70 eV, so it is more than one step, and only one of its tops was climbed.", "HSE06": 3.11, "HISS": 3.36, "r²SCAN": 3.03, "r²SCAN+rVV10": 2.99, "RPBE": 2.71}], "agreement": {"margin": 0.05, "all methods": {"on_each_member's_sign": {"agree": 3, "disagree": 0}, "on_each_pair's_order": {"agree": 3, "disagree": 0}}, "HISS against HSE06": {"on_each_member's_sign": {"agree": 3, "disagree": 0}, "on_each_pair's_order": {"agree": 3, "disagree": 0}, "mean_difference": 0.183, "mean_absolute_difference_as_percent_of_the_mean_size": 8.7, "mean_absolute_difference_in_changes_between_members_as_percent_of_their_mean_size": 8.3}, "r²SCAN against HSE06": {"on_each_member's_sign": {"agree": 3, "disagree": 0}, "on_each_pair's_order": {"agree": 3, "disagree": 0}, "mean_difference": -0.05, "mean_absolute_difference_as_percent_of_the_mean_size": 2.7, "mean_absolute_difference_in_changes_between_members_as_percent_of_their_mean_size": 5.0}, "r²SCAN+rVV10 against HSE06": {"on_each_member's_sign": {"agree": 3, "disagree": 0}, "on_each_pair's_order": {"agree": 3, "disagree": 0}, "mean_difference": -0.0667, "mean_absolute_difference_as_percent_of_the_mean_size": 3.5, "mean_absolute_difference_in_changes_between_members_as_percent_of_their_mean_size": 7.2}, "RPBE against HSE06": {"on_each_member's_sign": {"agree": 3, "disagree": 0}, "on_each_pair's_order": {"agree": 3, "disagree": 0}, "mean_difference": -0.287, "mean_absolute_difference_as_percent_of_the_mean_size": 13.7, "mean_absolute_difference_in_changes_between_members_as_percent_of_their_mean_size": 9.4}}}, {"quantity": "the reverse barrier, in eV", "methods_and_checks": ["Plane-wave PAW DFT, with waves that fade out about a cutoff of 510 eV and end at 561, the one k-point (¼, ¼, ¼) and 0.01 eV of Gaussian smearing. A learned potential proposed each route, and r²SCAN and HSE06 each relaxed its ends and its elastic band, unless a member's note says otherwise. The other hybrids are single points on HSE06's path, and the other functionals on r²SCAN's. Each member has its own lowest route, so the partner atoms can differ, as well as what the series changes. A route has a start and an end. Each is this route's own local minimum, with the reactants or the products side by side, and their lowest form can lie well under it. Against 10 measured activation energies of H₂'s reaction with dangling bonds and of the H's loss, with zero-point terms, HSE06 was 0.35 eV off on average (16% of their size). That missed our marks, but beat predicting no change between like cases. The others' mean misses were: HISS 0.36 eV (17%), r²SCAN 0.39 eV (18%). At the Si and Ge of a channel, its barriers counted from H₂ in the gas were on average 0.33 eV too low (21%), and its energies to free an H atom 0.48 eV too high (18%). Some of the measured barriers count from H₂ dissolved in the oxide, which could move that first error by 0.1 eV (6%) either way. Those are all in Si, SiGe, SiC or SiO₂, and no other material's, passivant's or step's energy was checked."], "members": [{"member": "HF", "note": "The step is Si–N + HF → Si–F + H–N. In HSE06 and r²SCAN the program warned that an end may lie above its minimum, which would make the barrier from it too low. In HSE06 the path passes a well of at least 0.81 eV, so it is more than one step, and only one of its tops was climbed. In HSE06 the path dips at least 0.81 eV under its start on that side of the top, so the barrier from that dip is higher. In r²SCAN the path passes a well of at least 0.93 eV, so it is more than one step, and only one of its tops was climbed. In r²SCAN the path dips at least 0.93 eV under its start on that side of the top, so the barrier from that dip is higher.", "HSE06": 0.84, "HISS": 0.97, "r²SCAN": 0.82, "r²SCAN+rVV10": 0.8, "RPBE": 0.63}, {"member": "H₂", "note": "The step is Si–N + H₂ → Si–H + H–N. In HSE06 the path passes a well of at least 0.44 eV, so it is more than one step, and only one of its tops was climbed. In r²SCAN the path passes a well of at least 0.34 eV, so it is more than one step, and only one of its tops was climbed.", "HSE06": 1.18, "HISS": 1.42, "r²SCAN": 1.14, "r²SCAN+rVV10": 1.12, "RPBE": 0.89}, {"member": "NH₃", "note": "The step is Si–N + NH₃ → Si–NH₂ + H–N. In HSE06 the path passes a well of at least 0.61 eV, so it is more than one step, and only one of its tops was climbed. In r²SCAN the path passes a well of at least 0.70 eV, so it is more than one step, and only one of its tops was climbed.", "HSE06": 0.84, "HISS": 0.91, "r²SCAN": 0.83, "r²SCAN+rVV10": 0.82, "RPBE": 0.78}], "agreement": {"margin": 0.05, "all methods": {"on_each_member's_sign": {"agree": 3, "disagree": 0}, "on_each_pair's_order": {"agree": 2, "disagree": 1}}, "HISS against HSE06": {"on_each_member's_sign": {"agree": 3, "disagree": 0}, "on_each_pair's_order": {"agree": 2, "disagree": 0, "too_close_to_tell": 1}, "mean_difference": 0.147, "mean_absolute_difference_as_percent_of_the_mean_size": 15.4, "mean_absolute_difference_in_changes_between_members_as_percent_of_their_mean_size": 50.0}, "r²SCAN against HSE06": {"on_each_member's_sign": {"agree": 3, "disagree": 0}, "on_each_pair's_order": {"agree": 2, "disagree": 0, "too_close_to_tell": 1}, "mean_difference": -0.0233, "mean_absolute_difference_as_percent_of_the_mean_size": 2.4, "mean_absolute_difference_in_changes_between_members_as_percent_of_their_mean_size": 8.8}, "r²SCAN+rVV10 against HSE06": {"on_each_member's_sign": {"agree": 3, "disagree": 0}, "on_each_pair's_order": {"agree": 2, "disagree": 0, "too_close_to_tell": 1}, "mean_difference": -0.04, "mean_absolute_difference_as_percent_of_the_mean_size": 4.2, "mean_absolute_difference_in_changes_between_members_as_percent_of_their_mean_size": 11.8}, "RPBE against HSE06": {"on_each_member's_sign": {"agree": 3, "disagree": 0}, "on_each_pair's_order": {"agree": 2, "disagree": 0, "too_close_to_tell": 1}, "mean_difference": -0.187, "mean_absolute_difference_as_percent_of_the_mean_size": 19.6, "mean_absolute_difference_in_changes_between_members_as_percent_of_their_mean_size": 67.6}}}, {"quantity": "the reaction energy, in eV", "methods_and_checks": ["Plane-wave PAW DFT, with waves that fade out about a cutoff of 510 eV and end at 561, the one k-point (¼, ¼, ¼) and 0.01 eV of Gaussian smearing. A learned potential proposed each route, and r²SCAN and HSE06 each relaxed its ends and its elastic band, unless a member's note says otherwise. The other hybrids are single points on HSE06's path, and the other functionals on r²SCAN's. Each member has its own lowest route, so the partner atoms can differ, as well as what the series changes. A route has a start and an end. Each is this route's own local minimum, with the reactants or the products side by side, and their lowest form can lie well under it. Against 10 measured activation energies of H₂'s reaction with dangling bonds and of the H's loss, with zero-point terms, HSE06 was 0.35 eV off on average (16% of their size). That missed our marks, but beat predicting no change between like cases. The others' mean misses were: HISS 0.36 eV (17%), r²SCAN 0.39 eV (18%). At the Si and Ge of a channel, its barriers counted from H₂ in the gas were on average 0.33 eV too low (21%), and its energies to free an H atom 0.48 eV too high (18%). Some of the measured barriers count from H₂ dissolved in the oxide, which could move that first error by 0.1 eV (6%) either way. Those are all in Si, SiGe, SiC or SiO₂, and no other material's, passivant's or step's energy was checked."], "members": [{"member": "HF", "note": "The step is Si–N + HF → Si–F + H–N. In HSE06 and r²SCAN the program warned that an end may lie above its minimum, which would make the barrier from it too low. In HSE06 the path passes a well of at least 0.81 eV, so it is more than one step, and only one of its tops was climbed. In HSE06 the path dips at least 0.81 eV under its start on that side of the top, so the barrier from that dip is higher. In r²SCAN the path passes a well of at least 0.93 eV, so it is more than one step, and only one of its tops was climbed. In r²SCAN the path dips at least 0.93 eV under its start on that side of the top, so the barrier from that dip is higher.", "HSE06": 0.47, "HISS": 0.42, "r²SCAN": 0.4, "r²SCAN+rVV10": 0.41, "RPBE": 0.44}, {"member": "H₂", "note": "The step is Si–N + H₂ → Si–H + H–N. In HSE06 the path passes a well of at least 0.44 eV, so it is more than one step, and only one of its tops was climbed. In r²SCAN the path passes a well of at least 0.34 eV, so it is more than one step, and only one of its tops was climbed.", "HSE06": 0.7, "HISS": 0.66, "r²SCAN": 0.75, "r²SCAN+rVV10": 0.77, "RPBE": 0.76}, {"member": "NH₃", "note": "The step is Si–N + NH₃ → Si–NH₂ + H–N. In HSE06 the path passes a well of at least 0.61 eV, so it is more than one step, and only one of its tops was climbed. In r²SCAN the path passes a well of at least 0.70 eV, so it is more than one step, and only one of its tops was climbed.", "HSE06": 2.27, "HISS": 2.45, "r²SCAN": 2.2, "r²SCAN+rVV10": 2.17, "RPBE": 1.93}], "agreement": {"margin": 0.05, "all methods": {"on_each_member's_sign": {"agree": 3, "disagree": 0}, "on_each_pair's_order": {"agree": 3, "disagree": 0}}, "HISS against HSE06": {"on_each_member's_sign": {"agree": 3, "disagree": 0}, "on_each_pair's_order": {"agree": 3, "disagree": 0}, "mean_difference": 0.03, "mean_absolute_difference_as_percent_of_the_mean_size": 7.8, "mean_absolute_difference_in_changes_between_members_as_percent_of_their_mean_size": 12.8}, "r²SCAN against HSE06": {"on_each_member's_sign": {"agree": 3, "disagree": 0}, "on_each_pair's_order": {"agree": 3, "disagree": 0}, "mean_difference": -0.03, "mean_absolute_difference_as_percent_of_the_mean_size": 5.5, "mean_absolute_difference_in_changes_between_members_as_percent_of_their_mean_size": 6.7}, "r²SCAN+rVV10 against HSE06": {"on_each_member's_sign": {"agree": 3, "disagree": 0}, "on_each_pair's_order": {"agree": 3, "disagree": 0}, "mean_difference": -0.03, "mean_absolute_difference_as_percent_of_the_mean_size": 6.7, "mean_absolute_difference_in_changes_between_members_as_percent_of_their_mean_size": 9.4}, "RPBE against HSE06": {"on_each_member's_sign": {"agree": 3, "disagree": 0}, "on_each_pair's_order": {"agree": 3, "disagree": 0}, "mean_difference": -0.103, "mean_absolute_difference_as_percent_of_the_mean_size": 12.5, "mean_absolute_difference_in_changes_between_members_as_percent_of_their_mean_size": 22.2}}}, {"quantity": "the top's height over the separated reactants, with the site neutral, any molecule in the gas and any carrier at the band edge of 4H-SiC, in eV", "methods_and_checks": ["Plane-wave PAW DFT, with waves that fade out about a cutoff of 510 eV and end at 561, the one k-point (¼, ¼, ¼) and 0.01 eV of Gaussian smearing. A learned potential proposed each route, and r²SCAN and HSE06 each relaxed its ends and its elastic band, unless a member's note says otherwise. The other hybrids are single points on HSE06's path, and the other functionals on r²SCAN's. Each member has its own lowest route, so the partner atoms can differ, as well as what the series changes. A route has a start and an end. Each is this route's own local minimum, with the reactants or the products side by side, and their lowest form can lie well under it. Against 10 measured activation energies of H₂'s reaction with dangling bonds and of the H's loss, with zero-point terms, HSE06 was 0.35 eV off on average (16% of their size). That missed our marks, but beat predicting no change between like cases. The others' mean misses were: HISS 0.36 eV (17%), r²SCAN 0.39 eV (18%). At the Si and Ge of a channel, its barriers counted from H₂ in the gas were on average 0.33 eV too low (21%), and its energies to free an H atom 0.48 eV too high (18%). Some of the measured barriers count from H₂ dissolved in the oxide, which could move that first error by 0.1 eV (6%) either way. Those are all in Si, SiGe, SiC or SiO₂, and no other material's, passivant's or step's energy was checked."], "members": [{"member": "HF", "note": "The step is Si–N + HF → Si–F + H–N. In HSE06 and r²SCAN the program warned that an end may lie above its minimum, which would make the barrier from it too low. In HSE06 the path passes a well of at least 0.81 eV, so it is more than one step, and only one of its tops was climbed. In HSE06 the path dips at least 0.81 eV under its start on that side of the top, so the barrier from that dip is higher. In r²SCAN the path passes a well of at least 0.93 eV, so it is more than one step, and only one of its tops was climbed. In r²SCAN the path dips at least 0.93 eV under its start on that side of the top, so the barrier from that dip is higher.", "HSE06": 1.94, "HISS": 1.93, "r²SCAN": 1.68, "r²SCAN+rVV10": 1.5, "RPBE": 2.31}, {"member": "H₂", "note": "The step is Si–N + H₂ → Si–H + H–N. In HSE06 the path passes a well of at least 0.44 eV, so it is more than one step, and only one of its tops was climbed. In r²SCAN the path passes a well of at least 0.34 eV, so it is more than one step, and only one of its tops was climbed.", "HSE06": 2.47, "HISS": 2.59, "r²SCAN": 2.47, "r²SCAN+rVV10": 2.37, "RPBE": 2.63}, {"member": "NH₃", "note": "The step is Si–N + NH₃ → Si–NH₂ + H–N. In HSE06 the path passes a well of at least 0.61 eV, so it is more than one step, and only one of its tops was climbed. In r²SCAN the path passes a well of at least 0.70 eV, so it is more than one step, and only one of its tops was climbed.", "HSE06": 3.35, "HISS": 3.41, "r²SCAN": 3.14, "r²SCAN+rVV10": 2.85, "RPBE": 3.86}], "agreement": {"margin": 0.05, "all methods": {"on_each_member's_sign": {"agree": 3, "disagree": 0}, "on_each_pair's_order": {"agree": 3, "disagree": 0}}, "HISS against HSE06": {"on_each_member's_sign": {"agree": 3, "disagree": 0}, "on_each_pair's_order": {"agree": 3, "disagree": 0}, "mean_difference": 0.0567, "mean_absolute_difference_as_percent_of_the_mean_size": 2.4, "mean_absolute_difference_in_changes_between_members_as_percent_of_their_mean_size": 9.2}, "r²SCAN against HSE06": {"on_each_member's_sign": {"agree": 3, "disagree": 0}, "on_each_pair's_order": {"agree": 3, "disagree": 0}, "mean_difference": -0.157, "mean_absolute_difference_as_percent_of_the_mean_size": 6.1, "mean_absolute_difference_in_changes_between_members_as_percent_of_their_mean_size": 18.4}, "r²SCAN+rVV10 against HSE06": {"on_each_member's_sign": {"agree": 3, "disagree": 0}, "on_each_pair's_order": {"agree": 3, "disagree": 0}, "mean_difference": -0.347, "mean_absolute_difference_as_percent_of_the_mean_size": 13.4, "mean_absolute_difference_in_changes_between_members_as_percent_of_their_mean_size": 28.4}, "RPBE against HSE06": {"on_each_member's_sign": {"agree": 3, "disagree": 0}, "on_each_pair's_order": {"agree": 3, "disagree": 0}, "mean_difference": 0.347, "mean_absolute_difference_as_percent_of_the_mean_size": 13.4, "mean_absolute_difference_in_changes_between_members_as_percent_of_their_mean_size": 24.8}}}]}